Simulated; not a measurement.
{"formula": "Ba2SrSeO6", "space_group": "Fm-3m", "property": "point defect", "of": {"defect": "Sr vacancy"}, "method": {"name": "HSE06 supercell at one k-point, with the atoms held where r²SCAN left them after a search in PBEsol, and corrected for its size", "program": "VASP 6.6.1, with our DFT code for the band gap and the permittivities, and pydefect 0.10.1 for the correction"}, "notes": ["VASP then ran HSE06 on six of the defect's structures and on the perfect cell, with the atoms held. Those are the states that were stable in r²SCAN or might become so, and the hybrid hasn't tested any other charge. The valence-band top is the perfect cell's highest level, moved by r²SCAN's step from its k-point to the true top, and the gap of 4.6 eV is HSE06's by our DFT code.", "At a charge of 0 or above, the vacancy's holes can bond the anions around it in many ways. So further starting structures brought those anions together, or moved one towards the empty site. The most promising new structures, if any, were also relaxed in r²SCAN, and count where it finds them clearly lower. A still lower one isn't ruled out.", "Each charge's spin was chosen at a k-point that splits degenerate levels, and in PBEsol unless another came close there, so a higher one may be the true one. Only the nearest neighbours are listed, so longer bonds may be left out.", "The remaining notes are on the crystal's structure and ground state.", "The gap in r²SCAN is typically 20 to 30% too narrow, by our tests."], "caution": "Some of these results are doubtful; see the notes after them.", "values": {"host_band_gap_eV": 4.57, "stable_charges": null, "transition_levels": [{"charges": "+2/+1", "above_valence_band_eV": 0.87, "below_conduction_band_eV": 3.7}, {"charges": "+1/-2", "above_valence_band_eV": null, "below_conduction_band_eV": null}]}, "structure": {"cell": {"a": 8.379}, "sites": [["Ba", "8c", 0.25, 0.25, 0.25], ["Sr", "4a", 0, 0, 0], ["Se", "4b", 0.5, 0.5, 0.5], ["O", "24e", 0.2838, 0, 0]], "relaxed_in": "r²SCAN", "starting_structure": "a calculated one from the Materials Project"}, "ground_state": {"method": "r²SCAN", "program": "our DFT code", "energy_above_hull_meV_per_atom": 0, "magnetic_order": "none"}, "notes_on_the_results": {"notes": ["Charges from +2 to −2 were calculated, in a supercell of 60 atoms whose images lie 10.3 Å apart. There, at one mean-value k-point, away from Γ, VASP relaxed 25 defect structures with PBEsol, and then, with r²SCAN, the best at each charge that the defect held. A relaxation stops, often at its first step in the second functional, once it is predicted to gain under 4 meV more in the first or 8 meV in the second, and that gain is counted. One that runs out of steps may have up to 50 meV left. The size correction (after Kumagai and Oba) uses a static permittivity of 16.8.", "The study in r²SCAN has these doubts. The closed shell at a charge of 0 came out unstable beside a stable open one, from whose structure it wasn't started. So a lower form or spin of it may have been missed, and its energy and levels aren't settled. The hybrid ran only on its structures, so a level beside a charge of 0 isn't settled here either.", "As the Fermi level rises through the gap, the defect's charge seems to go from +2 to +1, then −2. (+2/+1) lies 0.87 eV above the valence-band top and 3.70 eV below the conduction-band bottom. (+1/−2) isn't settled, and came out 1.38 eV above the valence-band top and 3.18 eV below the conduction-band bottom. It takes more than one electron at once (negative U), and there the charge 0 lies 0.62 eV higher and −1 lies 0.65 eV higher.", "Counting from the valence-band top, the study from r²SCAN's energies, in the same gap, has (+2/+1) at 1.12 eV; (+1/−2) at 1.28 eV. Not all of that study's levels are settled.", "At a charge of −2, its 6 nearest O (at first 2.38 Å away) move by under 0.05 Å on average. At a charge of +1, with one unpaired electron and 96% of the atoms' spin on two O, one O atom nearby moves 1.1 Å towards the site, and then has 1 O at 1.34 Å, while one other O atom moves 1.1 Å towards the site. At a charge of +2, with two unpaired electrons and 90% of the atoms' spin on two O, one O atom nearby moves 1.3 Å towards the site, and then has 1 O at 1.26 Å, while one other O atom moves 1.3 Å towards the site.", "At a charge of +2, HSE06 leaves a force of 3.2 eV/Å, net of any in the perfect cell, on an atom, so that state might gain up to some tenths of an eV by relaxing.", "HSE06 often makes so wide a gap too narrow, by a few tenths of an eV or, in the widest, by over 2 eV, so levels may lie further from one edge or both than is given, and one just inside the true gap may be missed."], "on_the_method": {"known_error": "This sort of defect wasn't checked systematically, but donors' levels deeper than 0.1 eV were 0.3 eV from measured ones on average, and anion vacancies' 0.5 eV."}}, "run_times": {"this_property": ["Our DFT code, r²SCAN single point (10 atoms, 4×4×4 k-mesh): 4 s on 4 vCPUs (AMD EPYC 9R45).", "Our DFT code, HSE06 single point with band energies (10 atoms, 4×4×4 k-mesh, bands at 1 k-point): 20 s on 16 vCPUs (Intel Xeon).", "Our DFT code, r²SCAN single point with band energies (10 atoms, 5×5×5 k-mesh, bands at 4 k-points): 9 s on 4 vCPUs (Intel Xeon).", "Our DFT code, r²SCAN DFPT Γ-point phonons, permittivity and Born charges with their ground state (10 atoms, 4×4×4 k-mesh, further k-points of its own for the field's response): 54 s on 4 vCPUs (Intel Xeon Platinum 8488C).", "pydefect, finite-size charge corrections, 34 runs: 1 to 3 s each on 4 vCPUs (AMD EPYC), summing to 68 s.", "Its runs, timed or not, include those on the perfect crystal, and the semilocal search for the defect's structures."]}}